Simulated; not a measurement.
{"formula": "CsKCd2BiSb", "space_group": "P3m1", "property": "electric field gradients and quadrupole couplings", "method": {"name": "r²SCAN+rVV10", "program": "dft", "known_error": "In our tests on 74 crystals, 83 quadrupole couplings of various elements lay typically 10% from the measured ones, and within 25% four times in five, though small ones can be far off."}, "notes": ["The gradients are for atoms at rest. Vzz is the tensor's principal value of largest size. A coupling is the size of eQVzz/h, for the isotope's tabulated quadrupole moment Q (Stone, IAEA, INDC(NDS)-0833, 2021, and for Bi arXiv:2503.19488). A site's number counts its element's sites in the structure's order. The gradients are calculated with harder PAW data than usual, which can change the gradients at elements other than Bi by about a tenth.", "Spin–orbit coupling is left out, which can move the gradients at and beside Bi and Sb. In our tests it moved some heavy elements' by next to nothing, and Bi's in Bi₂Se₃ by over half.", "The remaining notes are on the crystal's structure and ground state.", "The ground state's two gaps alone don't show whether spin–orbit coupling has inverted the bands."], "caution": "The crystal's structure or ground state is in some doubt; see the notes after the results.", "values": {"sites": {"Cs": {"Vzz_1e21_V_per_m2": -4.73, "asymmetry": 0.0, "isotope": "133Cs", "quadrupole_coupling_size_MHz": 0.392, "highest_NQR_line_MHz": 0.084}, "K": {"Vzz_1e21_V_per_m2": -0.1, "asymmetry": 0.0, "isotope": "39K", "quadrupole_coupling_size_MHz": 0.146, "highest_NQR_line_MHz": 0.073}, "Cd1": {"Vzz_1e21_V_per_m2": 20.6, "asymmetry": 0.0}, "Cd2": {"Vzz_1e21_V_per_m2": 19.3, "asymmetry": 0.0}, "Bi": {"Vzz_1e21_V_per_m2": -41.3, "asymmetry": 0.0, "Vzz_axis": "along c", "isotope": "209Bi", "quadrupole_coupling_size_MHz": 421, "highest_NQR_line_MHz": 70.2}, "Sb": {"Vzz_1e21_V_per_m2": -22.1, "asymmetry": 0.0, "isotope": "121Sb", "quadrupole_coupling_size_MHz": 291, "highest_NQR_line_MHz": 87.2}}}, "structure": {"cell": {"a": 4.899, "c": 10.833}, "sites": [["Cs", "1a", 0, 0, 0], ["K", "1a", 0, 0, 0.4946], ["Cd", "1b", "1/3", "2/3", 0.2743], ["Cd", "1c", "2/3", "1/3", 0.7122], ["Bi", "1b", "1/3", "2/3", 0.7346], ["Sb", "1c", "2/3", "1/3", 0.2664]], "relaxed_in": "r²SCAN+rVV10", "starting_structure": "a calculated one from the Open Quantum Materials Database"}, "ground_state": {"method": "r²SCAN+rVV10", "program": "dft", "energy_above_hull_meV_per_atom": 33, "magnetic_order": "none"}, "notes_on_the_results": {"notes": ["By Löwdin's projections, Bi's p orbital along the axis of Vzz holds 1.59 electrons, and the two across it 1.39 each on average. These counts move charge from anions to cations, so they compare only between sites with like neighbours, and to about 0.03 electron. In our tests an imbalance of under 0.2 electron followed the gradient poorly.", "At Cs, K, Cd1, Cd2 and Sb, a coarser mesh of k-points may change the gradient by up to a quarter, or by 0.04 × 10²¹ V/m² where it is small.", "The remaining notes are on the crystal's structure and ground state.", "The ground state's bands, in r²SCAN+rVV10, touch or overlap only slightly, and that functional can close a real gap."]}, "run_times": {"this_property": ["r²SCAN+rVV10 single point with electric field gradients, 2 runs (6 atoms, 800 eV cutoff): 54 s (882 k-points) and 82 s (1,944 k-points) on 16 vCPUs (Intel Xeon).", "r²SCAN+rVV10 single point (6 atoms, 500 k-points): 30 s on 4 vCPUs (Intel Xeon).", "Together these used 38 vCPU-minutes."]}}